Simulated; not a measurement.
{"material": "amorphous Ge₂₉As₁₂Te₅₉", "nominal_atomic_percent": {"As": 12.0, "Ge": 29.0, "Te": 59.0}, "how_its_cells_were_made": "A learned potential (a NEP) cooled 6 melts of about 100 atoms (starting temperature 1200 K) at 0.7 K/ps, under 0.3 GPa, and another, PET-MAD, annealed them. VASP, in r²SCAN+rVV10 without spin, then relaxed each glass's atoms and volume at 0 K. The melts were cooled under a load, which was chosen to bring six trial glasses near their measured densities. So fast a quench leaves more disorder than a real glass has, and the composition may really crystallise or unmix.", "cell": "Number 3 of 6. One cell's values scatter about the glass's.", "atoms_in_the_cell": {"As": 12, "Ge": 29, "Te": 59}, "structure": {"method": "A learned potential's quench, last relaxed in r²SCAN+rVV10 by our DFT code.", "cubic_cell_side_angstrom": 14.792, "positions_angstrom": {"As": [[5.85, 0.09, 13.82], [12.13, 14.28, 4.08], [10.42, 3.97, 0.94], [2.43, 7.54, 3.0], [2.99, 3.77, 4.8], [0.04, 1.47, 6.21], [6.19, 6.6, 4.63], [5.34, 8.6, 5.75], [6.26, 10.76, 13.75], [5.68, 12.69, 10.06], [4.04, 14.66, 10.02], [5.34, 1.93, 12.21]], "Ge": [[10.77, 10.6, 3.05], [0.37, 5.0, 11.91], [6.73, 5.46, 10.13], [13.5, 12.64, 5.3], [4.58, 6.44, 2.72], [7.53, 1.85, 10.97], [13.04, 13.8, 1.85], [3.52, 9.32, 4.24], [1.78, 11.97, 10.76], [2.05, 6.15, 5.02], [13.76, 4.61, 8.03], [9.15, 7.6, 10.11], [8.29, 0.26, 14.14], [6.93, 3.03, 4.23], [14.56, 0.65, 14.08], [14.24, 11.01, 11.2], [11.11, 10.02, 8.29], [9.35, 8.34, 2.02], [14.53, 10.14, 2.86], [12.05, 5.73, 0.2], [12.82, 7.71, 10.67], [6.95, 14.77, 7.37], [4.65, 5.87, 12.73], [1.94, 8.53, 12.3], [10.44, 4.16, 10.24], [5.36, 12.79, 12.57], [13.53, 4.59, 3.69], [8.91, 5.17, 4.21], [4.43, 9.94, 0.44]], "Te": [[2.79, 13.31, 12.76], [1.78, 10.01, 6.05], [3.74, 10.5, 9.74], [2.0, 6.12, 13.64], [6.2, 0.44, 3.4], [3.74, 0.32, 2.0], [10.94, 8.01, 14.59], [7.99, 11.12, 8.01], [2.04, 13.6, 8.7], [8.27, 6.19, 12.17], [4.3, 4.6, 10.36], [8.52, 1.44, 5.86], [1.67, 2.42, 14.17], [1.28, 3.18, 7.78], [12.21, 1.0, 0.36], [9.47, 12.76, 14.01], [2.85, 7.47, 7.14], [4.71, 8.75, 11.66], [12.66, 10.18, 4.96], [7.2, 9.74, 4.14], [5.96, 3.76, 13.96], [13.74, 9.73, 8.93], [0.36, 2.52, 3.74], [8.04, 3.49, 8.94], [9.92, 12.99, 3.75], [9.21, 9.1, 6.0], [3.45, 0.34, 4.78], [9.59, 1.9, 12.56], [5.74, 7.65, 0.73], [6.52, 12.5, 6.13], [1.02, 12.31, 4.07], [8.05, 14.34, 9.81], [10.83, 12.61, 7.8], [12.57, 11.29, 1.15], [10.68, 7.24, 4.17], [11.12, 3.39, 3.41], [7.0, 7.52, 8.62], [14.23, 6.31, 5.59], [10.02, 9.93, 10.79], [4.32, 11.3, 2.7], [4.8, 1.34, 7.88], [13.8, 9.19, 12.96], [12.1, 2.19, 9.25], [10.96, 6.29, 8.62], [12.26, 2.21, 6.49], [5.32, 4.51, 6.09], [8.46, 1.33, 1.71], [14.17, 0.25, 11.52], [12.47, 12.84, 11.74], [14.27, 5.86, 1.56], [0.35, 6.47, 9.78], [4.06, 3.91, 2.36], [1.94, 9.87, 14.64], [12.65, 4.66, 12.64], [1.52, 2.7, 11.41], [8.42, 5.57, 1.54], [7.58, 11.89, 1.03], [0.75, 13.74, 1.03], [13.59, 13.33, 7.78]]}}, "density": {"method": "The volume that VASP's r²SCAN+rVV10 gave after the learned potential's quench.", "known_error": "It was about 4% under the measured density in 32 chalcogenide glasses and films.", "g_per_cm3": 5.4}, "thermal_conductivity": {"method": "Calculated by the harmonic theory of Allen and Feldman, in r²SCAN+rVV10 without spin, by our plane-wave PAW DFT code. That relaxed the cell's atoms again at its volume, to 0.003 eV/Å, and found its force constants by perturbation theory, at 300 eV and Γ. They were interpolated to 4×4×4 wavevectors, with the long-ranged forces of the Born charges. A mode's diffusivity sums its couplings to the others by the heat flux, and we gave that sum's delta function a Gaussian's standard deviation of 0.31 meV, which is four spacings of the lower half of the modes. The modes have Bose–Einstein statistics, and the structure is frozen at every temperature. Anharmonicity, the long free paths of sound waves, any electrons' heat and a film's interfaces are left out.", "known_error": "It usually reads low, and it failed its check on changes. For about 35 chalcogenide glasses and films at room temperature, it gave a median of about 0.75 of the measured value, and 0.6 to 1.15 for eight in ten. Most bulk selenides read about 0.7, as did Ge₂Sb₂Te₅, the best-measured film, while one laboratory's films and two Te-rich glasses mostly read high. It followed the changes among bulk Ge–Ga–Se glasses, but among like tellurides it did worse than assuming none. Other temperatures are unchecked, and many such glasses soften or crystallise below 600 K.", "at_300_k_w_per_m_k": 0.13, "along_x_y_and_z_at_300_k_w_per_m_k": [0.134, 0.14, 0.115], "by_temperature_w_per_m_k": {"100 K": 0.122, "150 K": 0.126, "200 K": 0.128, "250 K": 0.129, "300 K": 0.13, "400 K": 0.13, "500 K": 0.13, "600 K": 0.131}}, "dielectric_response": {"method": "Perturbation theory in r²SCAN+rVV10 by our DFT code, on one shifted k-point, with the ions' part from the harmonic modes at Γ. One soft mode can dominate that part in a cell.", "known_error": "These weren't checked against measurements, and defect levels in a quenched cell's gap can inflate them. In 99 chalcogenide cells the electronic constant was a median 6% above that of a method in VASP, and the static one 9%. In this cell, the program warned that the k-points may be too few for this response.", "electronic_dielectric_constant": 16.9, "static_dielectric_constant": 31.4, "mean_born_charges_e": {"As": 0.67, "Ge": 2.08, "Te": -1.16}}, "run_times": ["r²SCAN+rVV10 relaxation, perturbation theory with a field and Allen–Feldman sums in our DFT code (100 atoms): 2,467 s on 16 vCPUs (AMD EPYC)."]}